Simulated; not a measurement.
{"material": "amorphous Si₅₀K₂₉B₂₁ oxide", "nominal_atomic_percent": {"B": 8.54, "K": 11.79, "O": 59.35, "Si": 20.33}, "how_its_cells_were_made": "The learned potential PET-MAD-S 1.6 cooled 6 melts of about 98 atoms (starting temperature 3900 to 4500 K) at 110 to 120 K/ps, with its pressure corrected to DFT's, to 45% of their starting temperature, and then to 300 K in a few ps. VASP, in r²SCAN+rVV10 without spin, then relaxed each glass's atoms and volume at 0 K. Springs kept the hot anions from pairing. So fast a quench leaves more disorder than a real glass has, and the composition may really crystallise or unmix.", "caution": "Some of these results are doubtful; see the notes after them.", "cell": "Number 5 of 6. One cell's values scatter about the glass's.", "atoms_in_the_cell": {"B": 8, "K": 12, "O": 58, "Si": 20}, "structure": {"method": "A learned potential's quench, last relaxed in r²SCAN+rVV10 by our DFT code.", "cubic_cell_side_angstrom": 11.756, "positions_angstrom": {"B": [[11.02, 10.59, 3.92], [10.99, 3.32, 0.84], [5.8, 11.13, 8.24], [1.18, 8.95, 3.64], [3.01, 0.5, 5.1], [5.36, 1.26, 5.03], [7.71, 10.16, 10.61], [10.77, 8.49, 11.26]], "K": [[3.61, 6.32, 2.45], [3.46, 3.95, 5.71], [10.28, 5.08, 10.25], [7.95, 11.29, 2.41], [1.69, 2.51, 8.49], [1.25, 0.52, 1.79], [5.86, 5.38, 9.31], [3.87, 3.5, 11.74], [11.31, 1.69, 4.61], [10.42, 6.81, 2.45], [4.51, 9.32, 4.75], [8.13, 1.78, 10.53]], "O": [[7.97, 6.17, 10.49], [5.58, 0.69, 8.21], [11.01, 6.87, 7.71], [10.31, 10.3, 7.75], [9.9, 7.54, 11.67], [5.4, 10.29, 9.24], [6.16, 6.83, 3.22], [6.81, 10.97, 11.27], [8.69, 5.78, 7.22], [1.77, 10.67, 11.33], [7.71, 7.28, 1.21], [10.97, 10.85, 5.29], [7.99, 0.84, 6.43], [6.11, 2.36, 5.4], [0.54, 3.76, 5.93], [8.41, 8.22, 3.49], [6.79, 7.87, 5.53], [8.87, 8.22, 8.44], [10.1, 5.17, 5.06], [11.62, 2.7, 1.98], [6.45, 10.5, 7.19], [1.46, 8.74, 9.6], [10.11, 2.9, 11.75], [6.29, 9.38, 2.43], [4.79, 6.07, 5.35], [3.0, 9.42, 7.6], [7.44, 5.38, 4.94], [0.43, 8.83, 6.45], [11.65, 4.64, 0.83], [0.29, 4.91, 3.45], [5.06, 8.95, 11.38], [9.41, 7.99, 5.9], [2.33, 8.5, 3.58], [11.71, 9.33, 3.59], [7.86, 8.88, 10.93], [2.69, 8.14, 0.07], [0.61, 6.42, 5.46], [0.94, 11.21, 7.3], [3.83, 7.61, 9.46], [0.18, 8.63, 0.19], [1.91, 7.02, 7.69], [6.84, 2.85, 7.91], [4.06, 1.39, 4.71], [8.46, 10.69, 9.57], [4.59, 6.26, 11.64], [6.0, 0.03, 4.92], [4.19, 11.52, 11.27], [3.34, 11.66, 6.36], [2.36, 4.01, 2.06], [10.53, 11.34, 3.0], [4.14, 2.97, 8.05], [2.79, 11.65, 9.02], [1.93, 0.28, 4.4], [5.72, 2.53, 10.23], [10.58, 9.31, 10.18], [8.58, 3.32, 6.04], [2.16, 1.54, 11.02], [8.08, 10.2, 5.2]], "Si": [[7.16, 11.28, 5.97], [9.45, 7.21, 7.33], [5.41, 2.3, 8.71], [11.53, 10.28, 6.68], [9.55, 9.6, 8.97], [2.61, 8.18, 8.59], [8.23, 7.37, 11.44], [0.81, 4.09, 2.13], [2.53, 10.98, 7.58], [7.35, 2.36, 6.48], [1.55, 9.08, 11.19], [2.7, 0.13, 10.65], [8.16, 8.58, 5.04], [6.19, 6.46, 4.82], [5.29, 10.44, 10.85], [11.75, 4.94, 5.05], [4.11, 7.64, 11.12], [7.04, 8.02, 2.49], [8.7, 4.92, 5.8], [0.57, 7.26, 6.82]]}}, "density": {"method": "The volume that VASP's r²SCAN+rVV10 gave after the learned potential's quench.", "known_error": "It was 4% from the measured density (root mean square) in 45 oxide glasses and dense films.", "g_per_cm3": 2.09}, "thermal_conductivity": {"method": "Calculated by the harmonic theory of Allen and Feldman, in r²SCAN+rVV10 without spin, by our plane-wave PAW DFT code. That relaxed the cell's atoms again at its volume, to 0.003 eV/Å, and found its force constants by perturbation theory, at 500 eV and Γ. They were interpolated to 4×4×4 wavevectors, with the long-ranged forces of the Born charges. A mode's diffusivity sums its couplings to the others by the heat flux, and we gave that sum's delta function a Gaussian's standard deviation of 1.4 meV, which is four spacings of the lower half of the modes. The modes have Bose–Einstein statistics, and the structure is frozen at every temperature. Anharmonicity, the long free paths of sound waves, any electrons' heat and a film's interfaces are left out.", "known_error": "It usually reads low, and it failed its check on films. For about 55 bulk oxide glasses at room temperature, it gave a median 0.8 of the measured value, and 0.65 to 1.1 for eight in ten. About a quarter of those were measured as diffusivities, which we multiplied by our own heat capacities. For 19 oxide and nitride films the median was 0.8 too, but that range was 0.5 to 1.6, and it predicted the changes between one laboratory's films no better than assuming none. In–Zn and In–Ga–Zn oxides read 0.45 to 0.75, and no oxide of Hf or Zr could be checked. Other temperatures are nearly unchecked, and the cold values can be much lower still, as Si₃N₄'s was at 100 K.", "cautions": ["Some of these results are doubtful; see the notes after them."], "at_300_k_w_per_m_k": 0.445, "along_x_y_and_z_at_300_k_w_per_m_k": [0.5, 0.462, 0.372], "by_temperature_w_per_m_k": {"100 K": 0.273, "150 K": 0.34, "200 K": 0.386, "250 K": 0.419, "300 K": 0.445, "400 K": 0.481, "500 K": 0.505, "600 K": 0.521}, "notes_on_the_results": {"cautions": ["In this cell, some interpolated modes away from Γ are imaginary, and are left out."]}}, "dielectric_response": {"method": "Perturbation theory in r²SCAN+rVV10 by our DFT code, on a shifted 2×2×2 mesh, with the ions' part from the harmonic modes at Γ. One soft mode can dominate that part in a cell.", "known_error": "These weren't themselves checked against measurements. In 356 oxide cells both constants were a median 2% above those of a method in VASP, whose static constant erred by about 25% against measured oxides. That one was 1.6 to 1.8 times too high for five of nine films with much La or Zr, and only 0.4 to 0.6 of the four highest measured constants, those of Nb₂O₅, SrTa₂O₆, LaLuO₃ and a bismuth borate.", "electronic_dielectric_constant": 2.1, "static_dielectric_constant": 5.28, "mean_born_charges_e": {"B": 1.95, "K": 1.16, "O": -1.53, "Si": 2.96}}, "notes_on_the_results": {"caution": ["In this cell, as last relaxed in r²SCAN+rVV10 by our DFT code, boron has only two neighbours within 2 Å at 1 of 8 sites. The learned potential's fast quench often leaves such atoms, which a real glass needn't have. In r²SCAN+rVV10, cells with them typically have a harmonic mode at 1,800 to 2,100 cm⁻¹, which cells without them lack."]}, "run_times": ["r²SCAN+rVV10 relaxation, perturbation theory with a field and Allen–Feldman sums in our DFT code (98 atoms): 444 s on 16 vCPUs (AMD EPYC)."]}